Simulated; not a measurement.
{"formula": "Ga4SbAs3", "space_group": "P-43m", "property": "refractive index and optical absorption", "method": {"name": "r²SCAN+rVV10 by independent particles, moved to HSE06's gap, without excitons, local fields, phonons or spin–orbit coupling", "program": "dft", "known_error": "In our tests on 54 crystals with direct gaps over 1.2 eV, it missed the refractive index measured below the gap by 3% on average, while Abbe numbers were about a quarter too high, and absorption near the edge was often only half the measured."}, "notes": ["The remaining notes are on the crystal's structure and ground state.", "The ground state's two gaps alone don't show whether spin–orbit coupling has inverted the bands.", "With spin–orbit coupling a gap in r²SCAN+rVV10 is usually too narrow, unless the bands are inverted, so it needn't be nearer the real one than the gap without."], "caution": "Some of these results are doubtful; see the notes after them.", "structure": {"cell": {"a": 5.764}, "sites": [["Ga", "4e", 0.2584, 0.2584, 0.2584], ["Sb", "1a", 0, 0, 0], ["As", "3c", 0, 0.5, 0.5]], "relaxed_in": "r²SCAN+rVV10", "starting_structure": "an ordered model of a disordered alloy, made by putting other elements into a structure from the Materials Project or the Crystallography Open Database and relaxing it with the learned potential PET-OMat"}, "values": {"refractive_index_at_long_wavelengths": 3.45, "electronic_permittivity": 11.9, "refractive_index_at_589_nm": 4.03, "abbe_number": null, "onset_of_direct_absorption_at_1_per_μm_eV": 0.89, "onset_above_band_gap_eV": 0.06, "onset_of_direct_absorption_at_10_per_μm_eV": 2.28, "direct_absorption_at_589_nm_per_μm": 6.1, "efficiency_of_an_ideal_solar_cell_0.5_μm_thick_by_direct_absorption_percent": 24.9}, "ground_state": {"method": "r²SCAN+rVV10", "program": "dft", "energy_above_hull_meV_per_atom": 29, "magnetic_order": "none"}, "notes_on_the_results": {"notes": ["Every transition is moved up by 0.37 eV, which makes the least direct gap 0.83 eV, as in HSE06. That is also its band gap.", "The transition across r²SCAN+rVV10's least direct gap, at Γ, is allowed: its Kane energy 2|p|²/m is 11.20 eV, as a mean over polarisations. That is summed over the 3 transitions within about 0.03 eV of the lowest.", "Up to 8 eV, the mean ε₂, smoothed, has a peak of 25 at 4.6 eV.", "Light of 589 nm lies above the direct gap, so the index there is the real part of a complex one, which we haven't tested and which can change fast with the wavelength. The index rises by 0.3577 from 656 to 486 nm, for an Abbe number of 8.5, which doesn't count, since the crystal absorbs at or near those wavelengths.", "Sunlight (AM1.5G) offers 52.8 mA/cm² above the band gap of 0.83 eV, of which a film 500 nm thick on a mirror, with no reflection at its front, absorbs 49.5. With only the radiative loss of a perfect absorber with that gap, a film's efficiency would be 24.9%.", "Spin–orbit coupling, which is left out, narrows the least direct gap by 0.16 eV, and may move the onsets by as much. The absorption at 589 nm could then be much stronger.", "The onsets share the error of HSE06's gap. In our tests on 27 semiconductors to which it gave under 1 eV, HSE06 missed the measured gap by 0.2 eV on average.", "The remaining notes are on the crystal's structure and ground state.", "In r²SCAN+rVV10, a gap as narrow as this crystal's is often half the real one, or less."]}, "run_times": {"this_property": ["HSE06 single point with band energies (8 atoms, 5×5×5 k-mesh, bands at 1 k-point): 28 s on 16 vCPUs (AMD EPYC).", "r²SCAN+rVV10 single point with independent-particle optics, 2 runs (8 atoms, 256 k-points): 9 s (1 k-point for the optics, 11 empty bands) and 1.7 min (36 empty bands) on 4 vCPUs (AMD EPYC).", "Together these used 15 vCPU-minutes."]}}